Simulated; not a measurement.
{"molecule": "HfOBr2", "what": "The cross section and rate for the ionisation of dibromooxohafnium by electrons, with its polarisability, in the gas", "formula": "Br2HfO", "about": "Each species is calculated as one molecule in vacuum, in its lowest form found. Molecules are chosen to fill series, and some have never been made.", "series": ["The ions of MOBr2, in the gas", "The ions of Hf(O)X2, in the gas", "The ions of HfOBrₙ, in the gas"], "method": {"structure": "The lowest form found of the neutral, a singlet, from starts that the learned potential OrbMol-v2 proposed. It was relaxed in ωB97X-D3(BJ), in PySCF.", "cross_section": "The binary-encounter-Bethe (BEB) model of Kim and Rudd (Phys. Rev. A 50, 3954), a formula with no fitted constant, on the binding and kinetic energies of Hartree–Fock orbitals from PySCF 2.15.1. Those are in def2-TZVP. The level with the largest share (61%) of the orbital that ωB97X-D3(BJ)'s ion lacks is moved to ωB97M-V's vertical ionisation energy, as is any that lies above that, and the others keep Hartree–Fock's energies, which are often too deep. The rates depend strongly on those levels, so they're rougher than the peak. It's the total over all the ions that a collision gives, but leaves out excitation followed by autoionisation. Orbitals of like energies are listed together. Atoms beyond Ne have that basis uncontracted, and SBKJC core potentials, after Huo and Kim (Chem. Phys. Lett. 319, 576). Ionisation from those cores is left out.", "on_G₀W₀'s_levels": "The same sum, on ωB97X-D3(BJ)'s orbitals in that basis, with their binding energies from PySCF's G₀W₀ (density-fitted, by analytic continuation), and with no level moved. Each estimates a band of the photoelectron spectrum, without spin–orbit coupling, though beyond about 20 eV a real band often breaks up into satellites. Levels that DFT puts deeper than 40 eV only keep DFT's energies, and are marked so. A level's make-up is Löwdin's, in the free atoms' orbitals.", "dipole_and_polarisability": "ωB97M-V without its VV10 term, in PySCF, with all electrons in x2c-TZVPPall and diffuse functions. The polarisability is the electronic part alone, from the dipole in small static fields."}, "checks_against_measurements": ["On 1 measured peak cross section of a transition metal's compound, BEB on Hartree–Fock's levels is off by 0.30 Å² (2.0%), but that is too few to judge. BEB on G₀W₀'s levels is off by 9.7%.", "The rates, and the cross sections away from the peak, aren't checked.", "On 23 measured first photoelectron bands of transition metals' compounds (mostly closed shells), G₀W₀ is off by a mean of 0.25 eV (2.6%) and at most 0.7 eV, which passes the limit of 5% that was set beforehand. Their deeper levels aren't checked.", "On 16 measured polarisabilities (of hydrides, halides, three metallocenes and OsO4), ωB97M-V is off by a mean of 0.31 Å³ (3.6%), which passes the limit of 6% that was set beforehand, as do its trends. It had no case like this one, so this counts as unchecked."], "vertical_ionisation_energy_eV": {"ωB97M-V": 10.86, "PBE0-D3(BJ)": 10.41, "r²SCAN-D4": 10.19, "B2GP-PLYP-D3(BJ)": 11.1, "CCSD(T)": 10.96}, "Hartree–Fock_orbitals_[binding_eV,kinetic_eV,electrons]": [[11.6, 24.4, 2, "moved to the ionisation energy"], [11.9, 22.7, 2], [12.1, 19.0, 4], [12.5, 27.1, 2], [13.1, 48.6, 2], [13.6, 36.9, 4], [14.0, 41.4, 2], [28.1, 14.2, 4], [32.0, 80.2, 2], [46.7, 43.5, 4], [47.6, 43.0, 2], [83.3, 33.0, 2], [558.7, 794.6, 2]], "BEB_cross_section_Å²": {"12 eV": 0.153, "15 eV": 2.01, "20 eV": 5.29, "30 eV": 9.15, "50 eV": 12.0, "70 eV": 12.6, "100 eV": 12.1, "200 eV": 9.48, "500 eV": 5.52, "1000 eV": 3.33}, "its_peak": {"eV": 70, "Å²": 12.6}, "BEB_rate_coefficient_for_Maxwellian_electrons_m³_per_s": {"kT = 2 eV": {"value": 2.6e-16, "with_the_methods'_highest_and_lowest_ionisation_energies": [2.5e-16, 3e-16]}, "kT = 3 eV": {"value": 2.5e-15, "with_the_methods'_highest_and_lowest_ionisation_energies": [2.4e-15, 2.7e-15]}, "kT = 5 eV": {"value": 1.8e-14, "with_the_methods'_highest_and_lowest_ionisation_energies": [1.7e-14, 1.9e-14]}, "kT = 10 eV": {"value": 9.2e-14, "with_the_methods'_highest_and_lowest_ionisation_energies": [9.1e-14, 9.5e-14]}}, "on_G₀W₀'s_levels": {"G₀W₀_levels_[binding_eV,kinetic_eV,electrons,make-up]": [[11.0, 31.8, 4, "72% Br 4p, 27% O 2p"], [11.4, 21.5, 4, "86% Br 4p"], [11.7, 23.3, 2, "77% Br 4p"], [12.1, 47.9, 4, "58% O 2p, 21% Hf 5d"], [12.6, 34.5, 2, "40% Br 4p, 32% O 2p"], [13.0, 20.9, 2, "77% Br 4p"], [23.8, 14.8, 4, "90% Br 4s"], [26.9, 81.3, 2, "79% O 2s"], [42.7, 43.2, 6, "96% Hf 5p", "DFT's"], [74.7, 33.5, 2, "98% Hf 5s", "DFT's"], [522.4, 793.9, 2, "100% O 1s", "DFT's"]], "BEB_cross_section_Å²": {"12 eV": 0.372, "15 eV": 2.79, "20 eV": 6.33, "30 eV": 10.6, "50 eV": 13.6, "70 eV": 14.1, "100 eV": 13.5, "200 eV": 10.5, "500 eV": 6.07, "1000 eV": 3.66}, "its_peak": {"eV": 68, "Å²": 14.1}, "BEB_rate_coefficient_for_Maxwellian_electrons_m³_per_s": {"kT = 2 eV": 3.6e-16, "kT = 3 eV": 3.3e-15, "kT = 5 eV": 2.2e-14, "kT = 10 eV": 1.1e-13}, "agreement": "Its first level, at 10.91 eV, is within 1% of ωB97M-V's vertical ionisation energy without its spin–orbit shift. Its peak is 12% above that on Hartree–Fock's levels, and its rate at kT = 3 eV is 31% above theirs."}, "in_ωB97M-V": {"dipole_moment_D": 2.59, "mean_polarisability_Å³": 12.3}, "atoms_in_ωB97X-D3(BJ)_Å": "Hf 0.000 0.000 0.000; O -0.645 1.083 -1.197; Br 0.856 1.114 2.084; Br 0.720 -2.244 -0.874", "run_times": ["ωB97X-D3(BJ) relaxations of a neutral species, with its vibrations, and its single points in four functionals and with spin–orbit coupling, and its ions at that structure, its Hartree–Fock orbitals and its dipole in small fields, in PySCF (4 atoms): 517 s on 8 vCPUs (AMD EPYC).", "ωB97X-D3(BJ) single points of a neutral and its cation, with the neutral's Hartree–Fock orbitals and G0W0 levels, in PySCF (4 atoms): 50 s on 4 vCPUs (AMD EPYC)."]}